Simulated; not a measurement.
{"formula": "LaTaO4", "space_group": "P2_1/c", "property": "point defect", "of": {"defect": "Ta vacancy"}, "method": {"name": "HSE06 supercell at one k-point, with the atoms held where r²SCAN left them after a search in PBEsol, and corrected for its size", "program": "VASP 6.6.1, with our DFT code for the band gap and the permittivities, and pydefect 0.10.1 for the correction", "known_error": "This sort of defect wasn't checked systematically, but donors' levels deeper than 0.1 eV were 0.3 eV from measured ones on average, and anion vacancies' 0.5 eV."}, "notes": ["Charges from +3 to −5 were calculated, in a supercell of 48 atoms whose images lie 9.5 Å apart. There, at one mean-value k-point, away from Γ, VASP relaxed 89 defect structures with PBEsol, and then, with r²SCAN, the best at each charge that the defect held. A relaxation stops, often at its first step in the second functional, once it is predicted to gain under 4 meV more in the first or 8 meV in the second, and that gain is counted. One that runs out of steps may have up to 50 meV left. The size correction (after Kumagai and Oba) uses a static permittivity of 28 to 120 by axis.", "Only the nearest neighbours are listed, so longer bonds may be left out.", "In such a compound of Ta, HSE06's gap may be too wide as well as too narrow, and the levels' depths err with it.", "The remaining notes are on the crystal's structure and ground state.", "In a wide-gap oxide of Ti, V, Nb, Ta, Mo or W, the gap in r²SCAN is typically 0 to 15% below the measured edge of absorption, by our tests."], "caution": "Some of these results are doubtful; see the notes after them.", "values": {"host_band_gap_eV": 5.03, "stable_charges": null, "transition_levels": [{"charges": "+3/+2", "above_valence_band_eV": 1.26, "below_conduction_band_eV": 3.77}, {"charges": "+2/0", "above_valence_band_eV": null, "below_conduction_band_eV": null}, {"charges": "0/-1", "above_valence_band_eV": 1.78, "below_conduction_band_eV": 3.25}, {"charges": "-1/-3", "above_valence_band_eV": 2.23, "below_conduction_band_eV": 2.8}, {"charges": "-3/-5", "above_valence_band_eV": 2.32, "below_conduction_band_eV": 2.71}]}, "structure": {"cell": {"a": 7.67, "b": 5.576, "c": 7.822, "beta": 101.4}, "sites": [["La", "4e", 0.1552, 0.2275, 0.4027], ["Ta", "4e", 0.3329, 0.7344, 0.197], ["O", "4e", 0.1183, 0.5171, 0.1686], ["O", "4e", 0.1649, -0.01, 0.1368], ["O", "4e", 0.332, 0.6662, 0.9479], ["O", "4e", 0.4474, 0.083, 0.7894]], "relaxed_in": "r²SCAN", "starting_structure": "a measured one from the Crystallography Open Database"}, "ground_state": {"method": "r²SCAN", "program": "our DFT code", "energy_above_hull_meV_per_atom": 0, "magnetic_order": "none"}, "notes_on_the_results": {"notes": ["VASP then ran HSE06 on ten of the defect's structures and on the perfect cell, with the atoms held. Those are the states that were stable in r²SCAN or might become so, and the hybrid hasn't tested any other charge. The valence-band top is the perfect cell's highest level, moved by r²SCAN's step from its k-point to the true top, and the gap of 5.0 eV is HSE06's by our DFT code. These values leave out spin–orbit coupling, which narrows the ground state's gap by 0.05 eV.", "At a charge of +1 its lowest structure was run only without spin, between two states that have spin. So a lower state there may have been missed, and the level that skips it isn't settled.", "A hybrid can put a charge's structures and spins in another order than r²SCAN does, and tends to favour bonds between anions. So any other one that r²SCAN had relaxed was to be repeated too, if by r²SCAN's differences of energy it would come within 0.2 eV of being stable in HSE06, or within 0.8 eV where it has more such bonds than r²SCAN's choice. That added two runs, at a charge of +3 and +1. For the charge of +3, a state with no unpaired electron lies 0.05 eV below the first one that HSE06 ran, and takes its place. r²SCAN had put it 0.06 eV above its own choice. For the charge of +1, a state with one more such bond and no unpaired electron lies 0.26 eV below the first one that HSE06 ran, and takes its place. r²SCAN had put it about as low as its own choice.", "As the Fermi level rises through the gap, the defect's charge seems to go from +3 to +2, then 0, then −1, then −3, then −5. (+3/+2) lies 1.26 eV above the valence-band top and 3.77 eV below the conduction-band bottom. (+2/0) isn't settled, and came out 1.52 eV above the valence-band top and 3.51 eV below the conduction-band bottom. It takes more than one electron at once (negative U), and there the charge +1 lies 0.24 eV higher. (0/−1) lies 1.78 eV above the valence-band top and 3.25 eV below the conduction-band bottom. (−1/−3) lies 2.23 eV above the valence-band top and 2.80 eV below the conduction-band bottom. It takes more than one electron at once (negative U), and there the charge −2 lies 0.11 eV higher. (−3/−5) lies 2.32 eV above the valence-band top and 2.71 eV below the conduction-band bottom. It takes more than one electron at once (negative U), and there the charge −4 lies 0.24 eV higher.", "At a charge of −5, its 6 nearest O (at first 1.92 to 2.04 Å away) move about 0.3 Å outwards. At a charge of −3, one O atom nearby moves 1.9 Å, and then has 1 O at 1.49 Å. At a charge of −1, one O atom nearby moves 1.6 Å, and then has 2 O at 1.45 to 1.47 Å. At a charge of 0, with one unpaired electron and 79% of the atoms' spin on two O, one O atom nearby moves 1.6 Å, and then has 2 O at 1.36 Å. At a charge of +2, with one unpaired electron and 96% of the atoms' spin on three O, one O atom nearby moves 1.7 Å, into the empty site, and then has 2 O at 1.33 to 1.37 Å, while one other O atom moves 0.9 Å away from the site, and 5 atoms have between them formed 3 O–O bonds of 1.33 to 1.51 Å. At a charge of +3, one O atom nearby moves 2.1 Å, into the empty site, and then has 1 O at 1.36 Å, while 2 other O atoms move 1.5 Å, and 6 atoms have between them formed 3 O–O bonds of 1.36 to 1.45 Å.", "At a charge of −2, HSE06 leaves a force of 1.6 eV/Å, net of any in the perfect cell, on an atom of a localised state that misses being stable by 0.11 eV, so that state might gain up to some tenths of an eV by relaxing.", "Where this defect's charge is +3, +2 or −2, an atom has left its site, or a carrier lies some way off, so the defect has no clear centre. The size correction's point charge is then put at whichever of several places, among the defect's parts, makes the correction largest. One point charge describes so extended a defect only roughly, so those energies and their levels are less sure.", "At a charge of −3 or above, the vacancy's holes can bond the anions around it in many ways. So further starting structures brought those anions together, or moved one towards the empty site. The most promising new structures, if any, were also relaxed in r²SCAN, and count where it finds them clearly lower. A still lower one isn't ruled out. At a charge of −5 the correction for the cell's size is 2.7 eV. It takes the charge as a point, and hasn't been tested here at so high a charge, so what rests on that state is less sure than usual."]}, "run_times": {"this_property": ["Our DFT code, r²SCAN single point (24 atoms, 32 k-points): 9 s on 4 vCPUs (AMD EPYC 9R45).", "Our DFT code, HSE06 single point with band energies (24 atoms, 18 k-points, bands at 5 k-points): 2.4 min on 16 vCPUs (AMD EPYC).", "Our DFT code, r²SCAN single point with band energies (24 atoms, 54 k-points, bands at 4 k-points): 18 s on 4 vCPUs (Intel Xeon Platinum 8488C).", "Our DFT code, r²SCAN DFPT Γ-point phonons, permittivity and Born charges with their ground state (24 atoms, 32 k-points, further k-points of its own for the field's response): 7.3 min on 4 vCPUs (Intel Xeon Platinum 8488C).", "Our DFT code, r²SCAN DFPT Γ-point phonons with their ground state (24 atoms, 120 k-points): 90 s on 16 vCPUs (AMD EPYC).", "pydefect, finite-size charge corrections, 117 runs: 2 to 3 s each on 4 vCPUs, summing to 4.4 min.", "Its runs, timed or not, include those on the perfect crystal, and the semilocal search for the defect's structures."]}}